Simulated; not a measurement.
{"fragment": "CH2OH", "formula": "CH3O", "face": "NiSi(010)", "about": "Part of a network of reactions for the thermal atomic layer deposition of NiSi on itself. The slab was cut from the crystal at rev-vdW-DF2's lattice (a = 5.156, b = 3.364, c = 5.600 Å), and is 6.7 Å thick, with its lowest 40% of atoms held and Ni and Si outermost. In rev-vdW-DF2 its surface energy is 16% above that of the lowest face that was tried, (111), at chemical potentials midway between those of the film's equilibria with its two neighbouring solids. In rev-vdW-DF2's tests of this slab with Cl, CO and an adatom, a finer k-mesh than the energies' moved an energy of adsorption by up to 0.01 eV (0.9%), a wider cell (where the site was the same) by 0.05 eV (3.9%), and more held layers by 0.03 eV (2.3%), where the percentages are of those energies' mean size. Large adsorbates in the wide cell also shift the top atoms sideways, by up to 0.5 Å, which those tests don't cover. ", "method": "Plane-wave PAW DFT. rev-vdW-DF2 made the structures and vibrations, from starts that learned potentials proposed, and r²SCAN+rVV10, optB88-vdW and RPBE are single points on those structures. optB88-vdW is close kin to rev-vdW-DF2, so their agreement shows little, and RPBE has no dispersion, so it binds large fragments too weakly. A star marks what is adsorbed. Each fragment is alone in its cell on a clean face, where a film that grows is crowded and rough. Energies are electronic, with no zero-point energy unless they say so. The slab is Ni40Si40, with its lowest 32 atoms held, in a cell of 1.16 nm² by 22.5 Å, with a dipole correction. Its k-mesh is 2×2 shifted for structures and 3×3 shifted for energies, which are extrapolated from a Gaussian smearing of 0.2 eV. Each energy had a search for lower electronic states. rev-vdW-DF2's also tested for a magnet, and the other methods have spin only where it found one. Free molecules and solids were relaxed in rev-vdW-DF2 too, in cells and meshes of their own, and each method has one cutoff for them and the slab. Atoms count as bonded within 1.22 times the sum of their covalent radii plus 0.1 Å, and hollows of different stacking aren't told apart. Wavenumbers are with the slab held still, so by the reduced mass the stretch of a bond to one of its atoms is too low, by up to about half where that atom is much the lighter.", "search": "The learned potential PET-MAD relaxed 40 starts, which were made by docking it at random sites. It then tried 16 changes to the lowest. Another learned potential relaxed 96 more starts. DFT relaxed 5 of the proposed structures.", "known_errors": ["Against 9 binding energies of H, O and small molecules on Ru, Rh and Ir, derived from measurements, the mean absolute error was 0.33 eV (29% of the mean size) in rev-vdW-DF2, 0.49 (43%) in r²SCAN+rVV10, 0.33 (29%) in optB88-vdW and 0.29 (25%) in RPBE. In rev-vdW-DF2, all of them were too strong. RPBE's error is mostly that of NH₃ and two alkanes, which it binds too weakly or not at all. In rev-vdW-DF2, 7 differences between them of over 0.2 eV (0.61 on average) were 25% off, and 100% had the right sign. So rev-vdW-DF2 missed our pass mark (0.2 eV and 25%, with differences under 50% off and 85% right in sign). Trends between faces are barely tested. No measured case had a halogen, a precursor or a large ligand, or was on Mo or a compound.", "A random 75 early fragments were searched again, about three times as hard and from another seed. In rev-vdW-DF2 that found a state over 0.1 eV lower (3% of a mean formation energy) in 6 of them, by at most 0.8 eV. The larger ones among them had had about 50 to 65 starts on PET-MAD, where later ones have 112."], "formation_energy_eV": {"reaction": "CH4(g) + H2O(g) → CH2OH* + 1.5 H2(g)", "rev-vdW-DF2": 0.32, "r²SCAN+rVV10": 0.2, "optB88-vdW": 0.32, "RPBE": 1.17, "range": "0.97 eV, 193% of their mean size (0.12 eV without RPBE)", "signs": "agree"}, "in_rev-vdW-DF2": {"bonded": "C to 1 Si; O to 1 Si", "bonds_to_the_slab_Å": {"C1–Si(s)": [1.95], "O4–Si(s)": [1.94]}, "own_bonds_Å": {"C1–H2": 1.1, "C1–H3": 1.1, "C1–O4": 1.5, "O4–H5": 1.01}, "bader_charge_e": -0.79, "bader_charges_e": {"C1": -0.26, "H2": 0.05, "H3": 0.05, "O4": -1.18, "H5": 0.54}, "work_function_eV": {"clean": 5.01, "with_it": 4.63}, "largest_move_of_a_slab_atom_Å": 0.15, "poses_and_their_eV_above_it_on_the_structures_mesh": [["C to 1 Si; O to 1 Si", 0.0], ["C to 1 Si; O to 1 Si", 0.18], ["C to 1 Si; O to 1 Ni", 0.21], ["C to 1 Si; O to 1 Ni", 0.31]], "structure_Å": "C1 0.00 0.00 1.69; H2 -0.66 0.07 2.56; H3 0.97 0.46 1.92; O4 0.30 -1.46 1.52; H5 -0.56 -1.95 1.36; Si(s) -0.80 0.72 0.07; Si(s) 1.35 -1.76 -0.08"}, "run_times": ["a search for a fragment's poses with the learned potential PET-MAD (85 atoms): 160 s on 16 vCPUs (Intel Xeon).", "relaxations with a learned potential, and not DFT (85 atoms): 15 s on one shared H100.", "rev-vdW-DF2 relaxation of a slab, 6 runs (80 to 85 atoms): 40 to 222 s each on 16 vCPUs (AMD EPYC, Intel Xeon).", "rev-vdW-DF2 single point on a slab, with a search for lower electronic states, 3 runs (80 to 85 atoms): 25 to 526 s each on 16 vCPUs (AMD EPYC, Intel Xeon).", "r²SCAN+rVV10 single point on a slab, with a search for lower electronic states, 2 runs (80 to 85 atoms): 243 to 278 s each on 16 vCPUs (Intel Xeon).", "optB88-vdW single point on a slab, with a search for lower electronic states, 2 runs (80 to 85 atoms): 45 to 48 s each on 16 vCPUs (AMD EPYC, Intel Xeon).", "RPBE single point on a slab, with a search for lower electronic states, 2 runs (80 to 85 atoms): 28 to 37 s each on 16 vCPUs (AMD EPYC).", "rev-vdW-DF2 force constants of an adsorbate by finite differences in the DFT code (85 atoms): 680 s on 16 vCPUs (AMD EPYC)."]}